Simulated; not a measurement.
{"molecule": "ZnMe2(PH3)", "what": "The cross section and rate for the ionisation of dimethyl(phosphine)zinc by electrons, with its polarisability, in the gas", "formula": "C2H9PZn", "ligands": {"Me": "methyl", "PH3": "phosphine"}, "about": "Each species is calculated as one molecule in vacuum, in its lowest form found. Molecules are chosen to fill series, and some have never been made.", "series": ["The ions of MMe2(PH3), in the gas", "The ions of Zn(PH3)X2, in the gas", "The ions of ZnMe2L (L neutral), in the gas"], "method": {"structure": "The lowest form found of the neutral, a singlet, from starts that the learned potential OrbMol-v2 proposed. It was relaxed in ωB97X-D3(BJ), in PySCF.", "cross_section": "The binary-encounter-Bethe (BEB) model of Kim and Rudd (Phys. Rev. A 50, 3954), a formula with no fitted constant, on the binding and kinetic energies of Hartree–Fock orbitals from PySCF 2.15.1. Those are in def2-TZVP. The level with the largest share (100%) of the orbital that ωB97X-D3(BJ)'s ion lacks is moved to ωB97M-V's vertical ionisation energy, as is any that lies above that, and the others keep Hartree–Fock's energies, which are often too deep. The rates depend strongly on those levels, so they're rougher than the peak. It's the total over all the ions that a collision gives, but leaves out excitation followed by autoionisation. Orbitals of like energies are listed together. Atoms beyond Ne have that basis uncontracted, and SBKJC core potentials, after Huo and Kim (Chem. Phys. Lett. 319, 576). Ionisation from those cores is left out.", "on_G₀W₀'s_levels": "The same sum, on ωB97X-D3(BJ)'s orbitals in that basis, with their binding energies from PySCF's G₀W₀ (density-fitted, by analytic continuation), and with no level moved. Each estimates a band of the photoelectron spectrum, without spin–orbit coupling, though beyond about 20 eV a real band often breaks up into satellites. Levels that DFT puts deeper than 40 eV only keep DFT's energies, and are marked so. A level's make-up is Löwdin's, in the free atoms' orbitals.", "dipole_and_polarisability": "ωB97M-V without its VV10 term, in PySCF, with all electrons in x2c-TZVPPall and diffuse functions. The polarisability is the electronic part alone, from the dipole in small static fields."}, "checks_against_measurements": ["On 13 measured peak cross sections of main-group molecules (etchants, CO2 and halides of Si, Ga, Ge and Sn), BEB on Hartree–Fock's levels is off by a mean of 1.54 Å² (20.6%), and it misses the limits that were set beforehand (20% in values, 50% in their differences, and 85% of those with the right sign). Its mean signed error is -9.8%, and its largest is 3.71 Å². Its differences between related molecules are 38% off, and 10 of the 11 that are clearly not zero have the right sign. On those 13, BEB on G₀W₀'s levels is off by 22.7%, and misses the limits too. On 7 more (alcohols, oxides of nitrogen and C2H2), which are too few to judge, the two are off by 12.5% and 20.6%, or 16.1% and 19.5% with a rough value for SiMe4.", "The rates, and the cross sections away from the peak, aren't checked.", "On 240 measured photoelectron bands up to 20 eV, of 50 small closed-shell molecules with no metal (matched in order), G₀W₀ is off by a mean of 0.24 eV (1.6%) and at most 1.0 eV, which passes the limit of 3% that was set beforehand. On 58 measured first bands of closed shells, many with heavy atoms, G₀W₀ is off by a mean of 0.15 eV (1.3%) and at most 0.5 eV, which passes the limit of 3% that was set beforehand. Radicals' aren't checked.", "On 16 measured polarisabilities (of hydrides, halides, three metallocenes and OsO4), ωB97M-V is off by a mean of 0.31 Å³ (3.6%), which passes the limit of 6% that was set beforehand, as do its trends. It had no case like this one, so this counts as unchecked."], "vertical_ionisation_energy_eV": {"ωB97M-V": 9.05, "PBE0-D3(BJ)": 8.76, "r²SCAN-D4": 8.66, "B2GP-PLYP-D3(BJ)": 8.91, "CCSD(T)": 9.03}, "Hartree–Fock_orbitals_[binding_eV,kinetic_eV,electrons]": [[9.5, 30.7, 2, "moved to the ionisation energy"], [10.1, 30.8, 2], [12.3, 21.0, 2], [13.7, 31.0, 4], [13.9, 24.6, 4], [14.9, 17.0, 4], [20.2, 267.8, 2], [20.7, 298.4, 8], [23.8, 15.0, 2], [24.0, 32.7, 2], [24.4, 44.4, 2], [105.2, 151.2, 6], [157.5, 79.2, 2], [304.1, 436.0, 4]], "BEB_cross_section_Å²": {"10 eV": 0.163, "12 eV": 0.763, "15 eV": 2.17, "20 eV": 5.47, "30 eV": 9.91, "50 eV": 13.3, "70 eV": 13.9, "100 eV": 13.4, "200 eV": 10.7, "500 eV": 6.42, "1000 eV": 3.98}, "its_peak": {"eV": 70, "Å²": 13.9}, "BEB_rate_coefficient_for_Maxwellian_electrons_m³_per_s": {"kT = 2 eV": {"value": 4.1e-16, "with_the_methods'_highest_and_lowest_ionisation_energies": [4.1e-16, 4.8e-16]}, "kT = 3 eV": {"value": 3.2e-15, "with_the_methods'_highest_and_lowest_ionisation_energies": [3.2e-15, 3.5e-15]}, "kT = 5 eV": {"value": 2e-14, "with_the_methods'_highest_and_lowest_ionisation_energies": [2e-14, 2.1e-14]}, "kT = 10 eV": {"value": 1e-13, "with_the_methods'_highest_and_lowest_ionisation_energies": [1e-13, 1e-13]}}, "on_G₀W₀'s_levels": {"G₀W₀_levels_[binding_eV,kinetic_eV,electrons,make-up]": [[9.1, 32.3, 2, "87% C 2p"], [9.8, 38.6, 2, "39% P 3p, 28% C 2p"], [11.9, 26.7, 2, "31% C 2p, 31% P 3p"], [12.9, 47.2, 4, "53% C 2p, 38% H 1s"], [13.3, 25.3, 4, "55% C 2p, 38% H 1s"], [14.3, 17.7, 2, "51% H 1s, 44% P 3p"], [14.3, 20.0, 2, "49% H 1s, 43% P 3p"], [15.9, 277.7, 6, "92% Zn 3d"], [16.1, 299.0, 4, "98% Zn 3d"], [21.2, 34.8, 4, "50% C 2s, 41% H 1s"], [21.5, 13.3, 2, "50% P 3s, 38% H 1s"], [89.6, 150.6, 6, "100% Zn 3p", "DFT's"], [136.9, 78.8, 2, "99% Zn 3s", "DFT's"], [278.4, 435.6, 4, "100% C 1s", "DFT's"]], "BEB_cross_section_Å²": {"10 eV": 0.163, "12 eV": 0.76, "15 eV": 2.43, "20 eV": 5.88, "30 eV": 10.7, "50 eV": 14.3, "70 eV": 14.9, "100 eV": 14.5, "200 eV": 11.6, "500 eV": 7.1, "1000 eV": 4.42}, "its_peak": {"eV": 72, "Å²": 14.9}, "BEB_rate_coefficient_for_Maxwellian_electrons_m³_per_s": {"kT = 2 eV": 4.4e-16, "kT = 3 eV": 3.4e-15, "kT = 5 eV": 2.1e-14, "kT = 10 eV": 1.1e-13}, "agreement": "Its first level, at 9.12 eV, is 1% above ωB97M-V's vertical ionisation energy. Its peak is 7% above that on Hartree–Fock's levels, and its rate at kT = 3 eV is 7% above theirs."}, "in_ωB97M-V": {"dipole_moment_D": 1.95, "mean_polarisability_Å³": 12.6}, "atoms_in_ωB97X-D3(BJ)_Å": "Zn 0.000 0.000 0.000; C -1.939 -0.162 0.243; H -2.282 0.322 1.173; H -2.493 0.305 -0.590; H -2.256 -1.219 0.291; C 1.920 0.354 0.069; H 2.251 0.916 -0.822; H 2.214 0.938 0.957; H 2.494 -0.588 0.087; P -0.300 -1.551 -2.418; H -1.342 -0.992 -3.195; H 0.445 -2.056 -3.511; H -0.979 -2.760 -2.133", "run_times": ["ωB97X-D3(BJ) relaxations of a neutral species, with its vibrations, and its single points in four functionals and with spin–orbit coupling, and its ions at that structure, its Hartree–Fock orbitals and its dipole in small fields, in PySCF (13 atoms): 358 s on 4 vCPUs (AMD EPYC).", "ωB97X-D3(BJ) single points of a neutral and its cation, with the neutral's Hartree–Fock orbitals and G0W0 levels, in PySCF (13 atoms): 82 s on 4 vCPUs (AMD EPYC)."]}